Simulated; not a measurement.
{"material": "Pt₃Pb on GaN(10-10)", "family": "contacts to nitride semiconductors", "design": {"semiconductor": "GaN", "face": "(10-10)", "contact": "Pt3Pb"}, "name": "Pt₃Pb on GaN(10-10)", "semiconductor": "GaN", "semiconductor_face": "(10-10)", "contact": "Pt3Pb", "contact_structure": "relaxed from COD 1523554", "contact_space_group": "Pm-3m", "spin": "none, so any magnetic order is left out", "terminating_element": null, "segregated_element": null, "method": "Periodic cells of alternating semiconductor and contact, each with two interfaces and its own orientation of the contact, which takes the strain. The learned potential PET-MAD chose each cell's endings and arrangement. Our DFT code then relaxed all but the semiconductor's middle in r²SCAN (PAW, 480 eV). A barrier joins r²SCAN's Fermi level to the bulk's HSE06 band edges through the electrostatic potential in that middle, with spin–orbit coupling in the valence edge. It and the interface energy are means of the cell's two interfaces. The interface energy is against the bulk semiconductor and the strained contact, whose strain energy is the learned potential's, at the chemical potentials given, which are in the middle of any range that is left free, and against the pure element for any added atoms. That with no reservoir has each cell at the potentials that favour it least, of those that the two crystals allow. A relaxation has settled once its forces are under 0.12 eV/Å and the next step promises under 0.03 eV, or once they are under 0.35 eV/Å and two steps have gained under 0.03 eV.", "check_against_measurements": {"summary": "This method failed its comparison with measurements on such contacts. Against published electron barriers of 13 contacts on GaN and AlN, it was 1.16 eV off (root mean square), though studies of n-type and p-type layers differ by more than that among themselves. Within one study, the difference between two contacts was 1.00 eV off, which is worse than the 0.42 eV of predicting none. AlGaN₂, BN, most compounds and interface energies are unchecked. That comparison came before the search was made to favour stoichiometric faces, and a rerun of most of its cases was still worse than predicting none. The calculated gaps of GaN and AlN are 3.15 and 5.61 eV, against a measured 3.43 (Liu et al., MRS Proceedings) and 6.02 (Physical Review B 82, 075208, 2010). So these values are this method's, and aren't known to be a real contact's.", "properties": {}}, "notes": ["with one cell, the barrier is that of the arrangement found, and another search could give a different one", "every interface is clean and at 0 K; the search lets the outer 3 to 4 Å of each crystal mix, which for a reactive metal can take up most or all of the contact, as that may be only 11 Å thick", "the search is short and can miss the lowest arrangement, and the barriers have no image lowering or band bending", "the k-mesh is shifted to leave out the zone's centre, so states at a band's very edge aren't sampled; a negative barrier means that the Fermi level lies in the band, and its size is rough", "VASP supplied the band edges' small steps from the k-mesh to the true extrema, and the spin–orbit shift", "in choosing the cells, any more or less N than a stoichiometric face has was priced at whichever end of the semiconductor's range of chemical potentials favours it least"], "electron_barrier_eV": 1.43, "hole_barrier_eV": 1.72, "hse06_band_gap_eV": 3.15, "interface_energy_J_per_m2": 0.88, "interface_energy_with_no_reservoir_J_per_m2": 1.33, "values_are": "means over the cells", "cells_without_a_result": 0, "barrier_standard_error_eV": 0.27, "barrier_standard_error_is": "from the 0.27 eV by which such a contact's cells usually scatter", "chemical_potentials_against_the_elements_eV": {"Ga": -0.65, "N": -0.65, "Pt": -0.08, "Pb": -0.24}, "cells": [{"contact_face": "(100)", "contact_strains_percent": [5.8, -6.6], "area_angstrom2": 66.2, "formula": "Ga64N59Pb12Pt42", "electron_barrier_eV": 1.43, "hole_barrier_eV": 1.72, "interface_energy_J_per_m2": 0.88, "rough_electron_barriers_at_the_semiconductors_upper_and_lower_faces_from_the_field_in_its_middle_eV": [1.34, 1.52], "k_mesh": [4, 4, 1], "largest_force_eV_per_angstrom": 0.085, "relaxation_settled": true, "thickest_mixed_layer_angstrom": 0.0, "contact_atoms": 54, "contact_atoms_over_3.6_angstrom_from_the_semiconductors": 39, "structure_from_the_learned_potential": {"lattice_angstrom": [[3.188, 5.194, 0.0], [-9.565, 5.194, 0.0], [4.371, -0.302, 36.366]], "species": ["Pt", "Pt", "Pt", "Pt", "Pb", "Pb", "Pb", "Pb", "Pt", "Pt", "Pt", "Pt", "Pt", "Pt", "Pt", "Pt", "Ga", "Ga", "Ga", "Ga", "N", "N", "Ga", "N", "Ga", "Ga", "N", "Ga", "N", "N", "Ga", "Ga", "N", "N", "Ga", "Ga", "N", "N", "N", "N", "Ga", "N", "Ga", "N", "Ga", "Ga", "Ga", "N", "Ga", "N", "Ga", "N", "Ga", "N", "Ga", "N", "Ga", "N", "Ga", "N", "Ga", "N", "Ga", "N", "Ga", "N", "Ga", "N", "Ga", "N", "Ga", "N", "Ga", "N", "Ga", "N", "Ga", "N", "Ga", "N", "Ga", "N", "Ga", "N", "Ga", "N", "Ga", "N", "Ga", "N", "Ga", "N", "Ga", "N", "Ga", "N", "Ga", "N", "Ga", "N", "Ga", "N", "Ga", "N", "Ga", "N", "Ga", "N", "Ga", "N", "Ga", "Ga", "N", "N", "N", "Ga", "N", "Ga", "Ga", "N", "N", "Ga", "Ga", "N", "Ga", "N", "N", "Ga", "N", "N", "Ga", "N", "Ga", "Ga", "N", "Ga", "Ga", "Ga", "Ga", "Pt", "Pt", "Pt", "Pt", "Pt", "Pt", "Pb", "Pb", "Pb", "Pb", "Pt", "Pt", "Pt", "Pt", "Pt", "Pt", "Pt", "Pt", "Pt", "Pt", "Pt", "Pt", "Pt", "Pt", "Pt", "Pt", "Pb", "Pb", "Pb", "Pb", "Pt", "Pt", "Pt", "Pt", "Pt", "Pt", "Pt", "Pt"], "cartesian_positions_angstrom": [[-4.767, 5.627, -14.59], [-0.755, 6.941, -14.525], [-5.41, 9.586, -14.482], [-0.014, 3.086, -14.152], [1.715, 5.704, -14.128], [-3.14, 8.15, -14.262], [-6.972, 7.246, -13.79], [-2.652, 4.071, -13.562], [-0.36, 5.226, -12.387], [-6.234, 4.962, -12.34], [0.502, 0.912, -12.231], [-3.792, 6.339, -12.179], [-5.301, 8.605, -11.941], [-1.411, 7.714, -11.936], [1.492, 3.258, -11.103], [-1.42, 2.902, -11.091], [1.62, 5.567, -10.256], [-1.581, 5.291, -10.183], [-4.825, 5.195, -10.15], [-7.964, 5.271, -10.043], [-4.798, 3.254, -10.019], [-4.808, 8.523, -9.931], [-3.15, 2.611, -9.257], [-3.188, 5.82, -9.218], [-6.444, 7.836, -9.242], [-3.209, 7.776, -9.204], [-0.017, 5.851, -9.159], [0.088, 2.598, -9.167], [-6.362, 5.883, -9.16], [0.012, 0.674, -9.09], [-3.18, 5.189, -7.363], [0.007, 5.211, -7.35], [-3.161, 3.239, -7.388], [0.008, 3.255, -7.363], [-6.376, 5.191, -7.341], [-6.39, 10.366, -7.308], [-6.415, 8.421, -7.357], [-3.192, 8.429, -7.351], [-4.774, 5.829, -6.442], [-1.594, 5.838, -6.44], [-1.586, 7.795, -6.457], [-7.973, 5.824, -6.419], [-4.791, 7.787, -6.452], [1.589, 5.841, -6.414], [-1.593, 2.597, -6.442], [-7.975, 7.775, -6.421], [-1.594, 5.199, -4.6], [-1.592, 3.242, -4.605], [1.592, 5.195, -4.586], [1.59, 3.239, -4.594], [-4.78, 5.194, -4.599], [-4.778, 3.237, -4.609], [-7.969, 5.186, -4.587], [-4.787, 8.426, -4.605], [-3.188, 2.599, -3.682], [0.0, 5.836, -3.682], [0.0, 2.599, -3.682], [0.0, 0.642, -3.682], [-3.188, 7.792, -3.682], [-3.188, 5.836, -3.682], [-6.377, 7.792, -3.682], [-6.377, 5.836, -3.682], [0.0, 5.196, -1.841], [0.0, 3.239, -1.841], [0.0, 0.002, -1.841], [-6.377, 8.433, -1.841], [-3.188, 5.196, -1.841], [-3.188, 3.239, -1.841], [-6.377, 5.196, -1.841], [-3.188, 8.433, -1.841], [-1.594, 2.599, -0.92], [1.594, 5.836, -0.92], [1.594, 2.599, -0.92], [-7.971, 5.836, -0.92], [-4.783, 2.599, -0.92], [-1.594, 5.836, -0.92], [-4.783, 7.792, -0.92], [-4.783, 5.836, -0.92], [1.594, 5.196, 0.92], [1.594, 3.239, 0.92], [-7.971, 5.196, 0.92], [-4.783, 8.433, 0.92], [-1.594, 5.196, 0.92], [-1.594, 3.239, 0.92], [-4.783, 5.196, 0.92], [-4.783, 3.239, 0.92], [0.0, 2.599, 1.841], [0.0, 0.642, 1.841], [-6.377, 7.792, 1.841], [-6.377, 5.836, 1.841], [-3.188, 2.599, 1.841], [0.0, 5.836, 1.841], [-3.188, 7.792, 1.841], [-3.188, 5.836, 1.841], [0.0, 0.002, 3.682], [-6.377, 8.433, 3.682], [-6.377, 5.196, 3.682], [-3.188, 8.433, 3.682], [0.0, 5.196, 3.682], [0.0, 3.239, 3.682], [-3.188, 5.196, 3.682], [-3.188, 3.239, 3.682], [1.602, 2.589, 4.58], [-7.975, 5.827, 4.618], [-4.783, 7.792, 4.601], [-4.786, 5.836, 4.623], [-1.6, 2.596, 4.576], [1.596, 5.835, 4.603], [-4.782, 2.611, 4.596], [-1.592, 5.846, 4.593], [-1.597, 5.201, 6.418], [1.594, 5.178, 6.428], [-1.602, 3.246, 6.402], [1.61, 3.229, 6.412], [-4.775, 3.262, 6.43], [-7.965, 5.182, 6.464], [-4.786, 8.425, 6.448], [-4.794, 5.217, 6.485], [-0.003, 2.571, 7.254], [0.003, 5.87, 7.334], [-3.156, 5.858, 7.362], [-3.17, 7.816, 7.35], [-3.189, 2.629, 7.345], [-0.016, 0.619, 7.389], [-6.376, 7.782, 7.367], [-6.411, 5.841, 7.425], [0.014, 3.288, 9.001], [-0.007, 5.218, 9.132], [-3.155, 8.495, 9.15], [-3.182, 3.279, 9.176], [-3.138, 5.256, 9.225], [-6.369, 8.44, 9.218], [3.154, 5.2, 9.241], [-6.439, 5.254, 9.346], [-4.764, 5.95, 10.016], [-1.525, 2.83, 10.09], [1.541, 2.765, 10.082], [-4.722, 7.883, 10.164], [-4.789, 2.758, 10.231], [1.444, 5.75, 11.044], [-1.434, 5.6, 11.104], [-8.25, 5.806, 11.192], [-4.2, 4.905, 11.734], [0.07, 3.294, 12.083], [-3.443, 8.771, 12.146], [-6.409, 6.006, 13.303], [2.396, 4.303, 13.387], [-2.279, 2.667, 13.376], [-2.726, 6.548, 13.59], [-0.274, 5.333, 13.852], [0.564, 1.44, 13.961], [-5.019, 8.073, 14.265], [-4.543, 4.009, 14.167], [1.672, 6.021, 15.745], [-7.123, 7.256, 15.944], [-3.118, 8.692, 16.104], [-2.334, 4.703, 15.731], [-5.415, 10.06, 16.002], [-4.756, 5.978, 16.054], [-0.793, 7.206, 15.908], [0.051, 3.373, 15.818], [0.463, 1.459, 18.042], [-5.13, 8.0, 18.024], [-4.311, 4.076, 18.021], [-0.37, 5.29, 17.882], [2.056, 4.088, 17.818], [-6.695, 5.399, 18.221], [-2.752, 6.64, 17.945], [-1.937, 2.73, 17.851], [1.612, 5.897, 19.966], [-7.075, 7.457, 20.125], [-3.173, 8.531, 20.194], [-2.329, 4.716, 19.948], [-5.59, 9.798, 20.11], [-4.657, 6.139, 20.137], [-0.75, 7.3, 19.906], [0.062, 3.407, 19.929]]}, "structure_relaxed_in_r2scan": {"lattice_angstrom": [[3.188, 5.194, 0.0], [-9.565, 5.194, 0.0], [4.377, -0.315, 36.332]], "species": ["Pt", "Pt", "Pt", "Pt", "Pb", "Pb", "Pb", "Pb", "Pt", "Pt", "Pt", "Pt", "Pt", "Pt", "Pt", "Pt", "Ga", "Ga", "Ga", "Ga", "N", "N", "Ga", "N", "Ga", "Ga", "N", "Ga", "N", "N", "Ga", "Ga", "N", "N", "Ga", "Ga", "N", "N", "N", "N", "Ga", "N", "Ga", "N", "Ga", "Ga", "Ga", "N", "Ga", "N", "Ga", "N", "Ga", "N", "Ga", "N", "Ga", "N", "Ga", "N", "Ga", "N", "Ga", "N", "Ga", "N", "Ga", "N", "Ga", "N", "Ga", "N", "Ga", "N", "Ga", "N", "Ga", "N", "Ga", "N", "Ga", "N", "Ga", "N", "Ga", "N", "Ga", "N", "Ga", "N", "Ga", "N", "Ga", "N", "Ga", "N", "Ga", "N", "Ga", "N", "Ga", "N", "Ga", "N", "Ga", "N", "Ga", "N", "Ga", "N", "Ga", "Ga", "N", "N", "N", "Ga", "N", "Ga", "Ga", "N", "N", "Ga", "Ga", "N", "Ga", "N", "N", "Ga", "N", "N", "Ga", "N", "Ga", "Ga", "N", "Ga", "Ga", "Ga", "Ga", "Pt", "Pt", "Pt", "Pt", "Pt", "Pt", "Pb", "Pb", "Pb", "Pb", "Pt", "Pt", "Pt", "Pt", "Pt", "Pt", "Pt", "Pt", "Pt", "Pt", "Pt", "Pt", "Pt", "Pt", "Pt", "Pt", "Pb", "Pb", "Pb", "Pb", "Pt", "Pt", "Pt", "Pt", "Pt", "Pt", "Pt", "Pt"], "cartesian_positions_angstrom": [[-4.759, 5.634, -14.564], [-0.756, 6.939, -14.532], [-5.408, 9.601, -14.487], [-0.0, 3.099, -14.085], [1.7, 5.725, -14.102], [-3.152, 8.136, -14.32], [-6.927, 7.258, -13.807], [-2.697, 4.053, -13.56], [-0.446, 5.243, -12.403], [-6.26, 4.943, -12.349], [0.563, 0.909, -12.281], [-3.84, 6.329, -12.147], [-5.298, 8.588, -11.934], [-1.462, 7.748, -11.964], [1.482, 3.27, -11.105], [-1.387, 2.9, -11.101], [1.63, 5.588, -10.255], [-1.574, 5.286, -10.179], [-4.836, 5.184, -10.147], [-7.964, 5.285, -10.07], [-4.802, 3.251, -10.008], [-4.797, 8.537, -9.924], [-3.144, 2.619, -9.271], [-3.185, 5.82, -9.218], [-6.443, 7.848, -9.251], [-3.208, 7.776, -9.194], [-0.014, 5.858, -9.151], [0.098, 2.593, -9.166], [-6.364, 5.894, -9.159], [0.023, 0.672, -9.076], [-3.178, 5.191, -7.364], [0.01, 5.216, -7.349], [-3.159, 3.244, -7.388], [0.011, 3.26, -7.36], [-6.378, 5.194, -7.346], [-6.388, 10.366, -7.306], [-6.412, 8.422, -7.352], [-3.192, 8.43, -7.342], [-4.774, 5.83, -6.442], [-1.593, 5.842, -6.436], [-1.582, 7.797, -6.46], [-7.97, 5.826, -6.413], [-4.792, 7.786, -6.452], [1.591, 5.845, -6.41], [-1.59, 2.6, -6.445], [-7.974, 7.777, -6.422], [-1.595, 5.199, -4.602], [-1.591, 3.242, -4.602], [1.592, 5.196, -4.589], [1.591, 3.24, -4.59], [-4.78, 5.194, -4.603], [-4.778, 3.238, -4.605], [-7.969, 5.186, -4.589], [-4.787, 8.426, -4.6], [-3.188, 2.599, -3.682], [0.0, 5.836, -3.682], [0.0, 2.599, -3.682], [0.0, 0.642, -3.682], [-3.188, 7.792, -3.682], [-3.188, 5.836, -3.682], [-6.377, 7.792, -3.682], [-6.377, 5.836, -3.682], [0.0, 5.196, -1.841], [0.0, 3.239, -1.841], [0.0, 0.002, -1.841], [-6.377, 8.433, -1.841], [-3.188, 5.196, -1.841], [-3.188, 3.239, -1.841], [-6.377, 5.196, -1.841], [-3.188, 8.433, -1.841], [-1.594, 2.599, -0.92], [1.594, 5.836, -0.92], [1.594, 2.599, -0.92], [-7.971, 5.836, -0.92], [-4.783, 2.599, -0.92], [-1.594, 5.836, -0.92], [-4.783, 7.792, -0.92], [-4.783, 5.836, -0.92], [1.594, 5.196, 0.92], [1.594, 3.239, 0.92], [-7.971, 5.196, 0.92], [-4.783, 8.433, 0.92], [-1.594, 5.196, 0.92], [-1.594, 3.239, 0.92], [-4.783, 5.196, 0.92], [-4.783, 3.239, 0.92], [0.0, 2.599, 1.841], [0.0, 0.642, 1.841], [-6.377, 7.792, 1.841], [-6.377, 5.836, 1.841], [-3.188, 2.599, 1.841], [0.0, 5.836, 1.841], [-3.188, 7.792, 1.841], [-3.188, 5.836, 1.841], [0.0, 0.002, 3.682], [-6.377, 8.433, 3.682], [-6.377, 5.196, 3.682], [-3.188, 8.433, 3.682], [0.0, 5.196, 3.682], [0.0, 3.239, 3.682], [-3.188, 5.196, 3.682], [-3.188, 3.239, 3.682], [1.602, 2.589, 4.585], [-7.975, 5.828, 4.609], [-4.783, 7.79, 4.605], [-4.786, 5.834, 4.62], [-1.601, 2.596, 4.58], [1.595, 5.835, 4.6], [-4.782, 2.611, 4.601], [-1.591, 5.847, 4.588], [-1.594, 5.204, 6.419], [1.594, 5.179, 6.434], [-1.603, 3.25, 6.397], [1.611, 3.232, 6.41], [-4.774, 3.263, 6.432], [-7.968, 5.181, 6.46], [-4.787, 8.424, 6.445], [-4.795, 5.216, 6.49], [-0.004, 2.569, 7.254], [0.004, 5.873, 7.338], [-3.155, 5.86, 7.355], [-3.173, 7.816, 7.355], [-3.184, 2.634, 7.352], [-0.015, 0.622, 7.379], [-6.378, 7.779, 7.374], [-6.413, 5.839, 7.411], [-0.002, 3.274, 8.998], [-0.03, 5.203, 9.138], [-3.162, 8.501, 9.152], [-3.164, 3.287, 9.186], [-3.136, 5.269, 9.226], [-6.366, 8.443, 9.212], [3.171, 5.206, 9.243], [-6.464, 5.266, 9.346], [-4.778, 5.959, 9.979], [-1.518, 2.772, 10.113], [1.532, 2.837, 10.13], [-4.727, 7.881, 10.18], [-4.789, 2.787, 10.231], [1.458, 5.686, 11.035], [-1.445, 5.637, 11.095], [-8.252, 5.837, 11.19], [-4.237, 4.908, 11.699], [0.04, 3.35, 12.118], [-3.436, 8.756, 12.172], [-6.434, 6.008, 13.311], [2.456, 4.308, 13.368], [-2.289, 2.621, 13.356], [-2.743, 6.513, 13.596], [-0.273, 5.327, 13.899], [0.555, 1.484, 13.97], [-5.015, 8.042, 14.292], [-4.518, 3.976, 14.14], [1.67, 6.04, 15.717], [-7.13, 7.228, 15.945], [-3.106, 8.722, 16.094], [-2.345, 4.68, 15.702], [-5.434, 10.061, 15.999], [-4.759, 5.941, 16.053], [-0.792, 7.217, 15.929], [0.038, 3.356, 15.873], [0.484, 1.46, 18.056], [-5.131, 7.987, 17.98], [-4.294, 4.062, 18.022], [-0.383, 5.28, 17.873], [2.061, 4.09, 17.787], [-6.686, 5.386, 18.227], [-2.762, 6.64, 17.911], [-1.934, 2.707, 17.86], [1.618, 5.882, 19.93], [-7.043, 7.483, 20.153], [-3.187, 8.502, 20.235], [-2.318, 4.704, 19.93], [-5.578, 9.797, 20.067], [-4.643, 6.13, 20.098], [-0.781, 7.267, 19.865], [0.099, 3.425, 19.91]]}}], "notes_on_the_results": {"notes": ["the search could add or remove atoms at the chemical potentials given, as if from a reservoir, and the interface energy includes what that gained; had the two crystals been their only source, with pure elements left over, the same cells would give 1.33 J/m², or less if those elements reacted in turn"]}, "run_times": ["structure search with the learned potential PET-MAD (177 atoms): 779 s on 16 vCPUs (AMD EPYC).", "r²SCAN relaxation in our DFT code (177 atoms): 183 s on 16 vCPUs (Intel Xeon).", "r²SCAN single point in our DFT code (177 atoms): 2,030 s on 16 vCPUs (Intel Xeon)."]}